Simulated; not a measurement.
{"series": "Zr adatoms on metals' bcc (100) faces", "what_changes": "the substrate's metal", "about": "These values are gathered from the members' own records, and the series may have further members that aren't given here. A pair of members is compared in the methods that have both. The methods disagree on it if two put it in opposite orders, each by more than any stated margin, and it's otherwise too close to tell if one is within that margin. Signs are counted likewise. A percentage is null where the mean size is within the margin. Agreement between methods doesn't show that they're right.", "quantities": [{"quantity": "adsorption energy, in eV", "methods_and_checks": ["Plane-wave PAW in the DFT code. Sites and paths were searched on a learned potential that was corrected to each member's first method, and were converged in every semilocal one, while any hybrid's values are single points. An adsorption energy is from the clean slab and the free atom, and is negative where the atom binds. Against 26 measured adsorption energies of metal atoms, nearly all on metals, r²SCAN+rVV10's median error is 26% (0.53 eV; always guessing the measured median gives 15%), and it binds too strongly in 21. That misses our mark of 10%."], "members": [{"member": "Fe(100)", "note": "Its own record lists a doubt.", "RPBE": -5.535, "r²SCAN+rVV10": -5.416}, {"member": "Nb(100)", "note": "Its own record lists a doubt.", "r²SCAN+rVV10": -5.591, "PBEsol": -6.617, "RPBE": -5.352}, {"member": "Mo(100)", "note": "Its own record lists a doubt.", "PBEsol": -7.588, "r²SCAN+rVV10": -6.459, "RPBE": -6.24}, {"member": "Ta(100)", "note": "Its own record lists a doubt.", "r²SCAN+rVV10": -5.55, "PBEsol": -6.323, "RPBE": -5.186}, {"member": "W(100)", "note": "Its own record lists a doubt.", "r²SCAN+rVV10": -6.783, "PBEsol": -7.672, "RPBE": -6.387}], "agreement": {"margin": 0.02, "all methods": {"on_each_member's_sign": {"agree": 5, "disagree": 0}, "on_each_pair's_order": {"agree": 8, "disagree": 2}}, "r²SCAN+rVV10 against RPBE": {"on_each_member's_sign": {"agree": 5, "disagree": 0}, "on_each_pair's_order": {"agree": 8, "disagree": 2}, "mean_difference": -0.22, "mean_absolute_difference_as_percent_of_the_mean_size": 4.7, "mean_absolute_difference_in_changes_between_members_as_percent_of_their_mean_size": 35.7}, "PBEsol against RPBE": {"on_each_member's_sign": {"agree": 4, "disagree": 0}, "on_each_pair's_order": {"agree": 6, "disagree": 0}, "mean_difference": -1.26, "mean_absolute_difference_as_percent_of_the_mean_size": 21.7, "mean_absolute_difference_in_changes_between_members_as_percent_of_their_mean_size": 14.5}}}, {"quantity": "barrier for hopping, in the easiest direction, in eV", "methods_and_checks": ["Plane-wave PAW in the DFT code. Sites and paths were searched on a learned potential that was corrected to each member's first method, and were converged in every semilocal one, while any hybrid's values are single points. A barrier for hopping is the highest saddle on the lowest route that was found from the adatom's lowest site to a copy of it, less that site's energy. On flat faces, mostly of metals, r²SCAN+rVV10's barriers have a median error of 26% against 87 measurements, which misses our mark of 20%."], "members": [{"member": "Nb(100)", "note": "Its own record lists a doubt.", "r²SCAN+rVV10": 0.41, "PBEsol": 0.479, "RPBE": 0.447}, {"member": "Mo(100)", "note": "Its own record lists a doubt.", "PBEsol": 0.809, "r²SCAN+rVV10": 0.717, "RPBE": 0.807}, {"member": "Ta(100)", "note": "Its own record lists a doubt.", "r²SCAN+rVV10": 0.532, "PBEsol": 0.41, "RPBE": 0.462}, {"member": "W(100)", "note": "Its own record lists a doubt.", "r²SCAN+rVV10": 1.173, "PBEsol": 1.206, "RPBE": 1.184}], "agreement": {"margin": 0.02, "all methods": {"on_each_member's_sign": {"agree": 4, "disagree": 0}, "on_each_pair's_order": {"agree": 5, "disagree": 1}}, "PBEsol against r²SCAN+rVV10": {"on_each_member's_sign": {"agree": 4, "disagree": 0}, "on_each_pair's_order": {"agree": 5, "disagree": 1}, "mean_difference": 0.018, "mean_absolute_difference_as_percent_of_the_mean_size": 11.2, "mean_absolute_difference_in_changes_between_members_as_percent_of_their_mean_size": 27.4}, "RPBE against r²SCAN+rVV10": {"on_each_member's_sign": {"agree": 4, "disagree": 0}, "on_each_pair's_order": {"agree": 5, "disagree": 0, "too_close_to_tell": 1}, "mean_difference": 0.017, "mean_absolute_difference_as_percent_of_the_mean_size": 7.3, "mean_absolute_difference_in_changes_between_members_as_percent_of_their_mean_size": 20.5}}}]}